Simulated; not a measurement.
{"formula": "CaCu3Mn4O12", "space_group": "Im-3", "property": "surface energy and band edges", "of": {"face": "(3 1 0)", "terminations": ["O, with CuMn2 (out of Cu2Mn2) at 0.58 Å and O at 1.17 Å beneath it as cut", "Cu (out of Cu2Mn2), with 3 O at 0.74 Å beneath it as cut"]}, "method": {"name": "r²SCAN on a slab, with HSE06 for the band edges that are marked so", "program": "dft", "known_error": "Magnets with a gap are untested, and on ten faces of other crystals ionisation energies were on average 0.8 eV too low in r²SCAN and 0.4 eV off in HSE06, and up to 1.7 and 1.1 too low."}, "notes": ["The slab was started in the crystal's magnetic order, and no other was tried at the face.", "The moments are sizes, for each element's outermost atoms, however deep those lie. Each is within a sphere whose radius is about 0.4 of its atom's shortest bond, so a change in that bond at the face changes the value by that alone.", "The cut isn't flat, but goes round some atoms.", "The cut breaks 9.8 Mn–O (1.90 Å), 8.6 Ca–O (2.53 Å) and 6.1 Cu–O (1.93 Å) bonds per nm², besides 8.6 Cu–O (2.69 Å) contacts, for the two new faces together.", "The slab's two sides differ, so its energy and stress are their means, and any pair of numbers is in the order of the terminations.", "The slab's atoms weren't shaken in DFT, so any distortion that orders the orbitals at the face may have been missed. In our tests with a U on six faces whose ions have a choice of orbitals, shaking lowered two surface energies, by 12 and 23%.", "The slab is bare and stoichiometric. A learned potential (PET-OMat) chose its cut and starting positions, from which r²SCAN relaxed it, with its middle held. A reconstruction may have been missed.", "The remaining notes are on the crystal's structure and ground state.", "r²SCAN can choose the wrong magnetic order, or give one to a crystal that really has none."], "caution": "Some of these results are doubtful; see the notes after them.", "structure": {"cell": {"a": 7.181}, "sites": [["Ca", "2a", 0, 0, 0], ["Cu", "6b", 0, 0.5, 0.5], ["Mn", "8c", 0.25, 0.25, 0.25], ["O", "24g", 0, 0.1816, 0.3021]], "relaxed_in": "r²SCAN", "starting_structure": "a measured one from the Crystallography Open Database", "slab": {"atoms": 160, "thickness_A": 18.2, "surface_cell": {"a": 7.18, "b": 11.91, "gamma": 107.5}}}, "values": {"mean_surface_energy_J_per_m2": 1.5, "ionisation_energy_eV": [5.19, 5.43], "electron_affinity_eV": [4.86, 5.09], "ionisation_energy_hse06_eV": [6.18, 6.43], "electron_affinity_hse06_eV": [4.86, 5.1], "mean_tensile_surface_stress_averaged_over_directions_N_per_m": 0.8, "outer_atoms_move_out_from_slab_middle_A": [{"O": 0.16}, {"Cu": -0.53}], "moment_within_spheres_of_topmost_atoms_μB": [{"Cu": 0.01, "Mn": 3.11}, {"Cu": 0.58, "Mn": 2.36}], "their_moment_within_spheres_in_the_crystal_μB": [{"Cu": 0.6, "Mn": 2.42}, {"Cu": 0.6, "Mn": 2.42}]}, "ground_state": {"method": "r²SCAN", "program": "dft", "energy_above_hull_meV_per_atom": 0, "magnetic_order": "ferrimagnetic"}, "notes_on_the_results": {"notes": ["Relaxing forms new Cu–O bonds of 1.84 Å in place of severed ones.", "In r²SCAN+U (U = 1.7 eV on Mn) the crystal has a gap of 0.08 eV. Here it's relaxed and cut without the U, which our slabs keep only for closed shells, or for magnets with a clear gap. The slab's d or f electrons may still have settled in other orbitals than the crystal's, which isn't checked directly.", "Another cut of this face gives 1.55 J/m², as the mean of its two sides.", "The remaining notes are on the crystal's structure and ground state.", "Without a U, the gap in r²SCAN of a compound with moments on an open d shell can be several times too narrow."]}, "run_times": {"this_property": ["The learned potential PET-OMat, first guess at the structure, which DFT may not use (20 atoms): 8 s on 4 vCPUs (AMD EPYC).", "The learned potential PET-OMat, screening and relaxations of candidate slabs, 5 runs: from 9 s (at most 96 atoms) to 6.0 min (at most 200 atoms, 6 faces) on 16 vCPUs (AMD EPYC), summing to 11 min.", "r²SCAN single point, 20 runs (spin-polarised): from 40 s (60 atoms, 9 k-points, cell with vacuum) to 10 min (100 atoms, 64 k-points, cell with vacuum) on 16 vCPUs (AMD EPYC), summing to 89 min.", "r²SCAN single point, 3 runs (20 atoms, spin-polarised): from 62 s (175 k-points) to 96 s (240 k-points) on 4 vCPUs (AMD EPYC), summing to 3.8 min.", "r²SCAN single point, 3 runs (160 atoms, 64 k-points, spin-polarised, cell with vacuum): 19 to 21 min each on 32 vCPUs (Intel Xeon), summing to 60 min.", "r²SCAN relaxation in a fixed cell, 10 runs (spin-polarised, cell with vacuum): from 2.5 min (60 atoms, 16 k-points, 8 steps) to 9.6 min (100 atoms, 36 k-points, 5 steps) on 16 vCPUs (AMD EPYC), summing to 53 min.", "r²SCAN relaxation in a fixed cell (160 atoms, 36 k-points, spin-polarised, cell with vacuum, 6 steps): 13 min on 32 vCPUs (AMD EPYC).", "r²SCAN single point with band energies, 3 runs (spin-polarised, cell with vacuum): from 6.9 min (80 atoms, 81 k-points, bands at 13 k-points) to 14 min (160 atoms, 16 k-points, bands at 15 k-points) on 16 vCPUs (AMD EPYC), summing to 31 min.", "r²SCAN single point with band energies, 2 runs (20 atoms, bands at 1 k-point, spin-polarised): 10 s (32 k-points) and 13 s (5×5×5 k-mesh) on 4 vCPUs (AMD EPYC).", "r²SCAN single point with band energies (160 atoms, 64 k-points, bands at 15 k-points, spin-polarised, cell with vacuum): 27 min on 32 vCPUs (Intel Xeon).", "HSE06 single point with band energies (20 atoms, 32 k-points, bands at 2 k-points, spin-polarised): 41 s on 16 vCPUs (AMD EPYC).", "HSE06 single point, 2 runs (60 atoms, spin-polarised, cell with vacuum): 6.1 min (9 k-points) and 12 min (16 k-points) on 16 vCPUs (AMD EPYC).", "HSE06 single point, 2 runs (100 atoms, 9 k-points, spin-polarised, cell with vacuum): 16 min each on 32 vCPUs (AMD EPYC).", "Together these used 124 vCPU-hours.", "These runs were for 4 cuts of its faces together."]}}